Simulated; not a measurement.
{"formula": "BaHf(BO3)2", "space_group": "R-3c", "property": "point defect", "of": {"defect": "Si on B's site"}, "method": {"name": "HSE06 supercell at one k-point, with the atoms held where r²SCAN left them after a search in PBEsol, and corrected for its size", "program": "VASP 6.6.1, with our DFT code for the band gap and the permittivities, and pydefect 0.10.1 for the correction", "known_error": "Twenty donors' levels were 0.13 eV from measured ones on average, but the eight deeper than 0.1 eV were 0.3 off and the worst 1.2."}, "notes": ["Charges from +1 to −1 were calculated, in a supercell of 80 atoms whose images lie 10.3 Å apart. There, at one mean-value k-point, away from Γ, VASP relaxed nine defect structures with PBEsol, and then, with r²SCAN, the best at each charge that the defect held. A relaxation stops, often at its first step in the second functional, once it is predicted to gain under 4 meV more in the first or 8 meV in the second, and that gain is counted. One that runs out of steps may have up to 50 meV left. The size correction (after Kumagai and Oba) uses a static permittivity of 11.3 to 12.9 by axis. Of two sites it is on the one that is lowest at a charge of +1, by 0.00 eV in PBEsol. Its other charges were started only there, and on another site its levels may differ.", "Only the nearest neighbours are listed, so longer bonds may be left out.", "The remaining notes are on the crystal's structure and ground state.", "The gap in r²SCAN is typically 20 to 30% too narrow, by our tests."], "caution": "Some of these results are doubtful; see the notes after them.", "structure": {"cell": {"a": 5.155, "c": 33.952}, "sites": [["Ba", "6a", 0, 0, 0.25], ["Hf", "6b", 0, 0, 0], ["B", "12c", 0, 0, 0.1312], ["O", "36f", 0.0334, 0.4593, 0.2971]], "relaxed_in": "r²SCAN", "starting_structure": "a measured one from the Crystallography Open Database"}, "values": {"host_band_gap_eV": 6.59, "stable_charges": [1, 0, -1], "transition_levels": [{"charges": "+1/0", "above_valence_band_eV": 3.79, "below_conduction_band_eV": 2.81}, {"charges": "0/-1", "above_valence_band_eV": 4.19, "below_conduction_band_eV": 2.41}]}, "ground_state": {"method": "r²SCAN", "program": "our DFT code", "energy_above_hull_meV_per_atom": 0, "magnetic_order": "none"}, "notes_on_the_results": {"notes": ["VASP then ran HSE06 on three of the defect's structures and on the perfect cell, with the atoms held. Those are the states that were stable in r²SCAN or might become so, and the hybrid hasn't tested any other charge. The valence-band top is the perfect cell's highest level, moved by r²SCAN's step from its k-point to the true top, and the gap of 6.6 eV is HSE06's by our DFT code. These values leave out spin–orbit coupling, which narrows the ground state's gap by 0.02 eV.", "As the Fermi level rises through the gap, the defect's charge goes from +1 to 0, then −1. (+1/0) lies 3.79 eV above the valence-band top and 2.81 eV below the conduction-band bottom. (0/−1) lies 4.19 eV above the valence-band top and 2.41 eV below the conduction-band bottom.", "Counting from the valence-band top, the study from r²SCAN's energies, in the same gap, has (+1/0) at 3.70 eV; (0/−1) at 4.16 eV.", "At a charge of +1, it has 3 O at 1.56 Å, where B had 3 O at 1.37 Å. At a charge of 0, with one unpaired electron and 44% of the atoms' spin on one Si, it has 3 O at 1.62 Å, where B had 3 O at 1.37 Å, and lies 0.4 Å off the site. At a charge of −1, it has 3 O at 1.67 Å, where B had 3 O at 1.37 Å, and lies 0.5 Å off the site.", "HSE06 often makes so wide a gap too narrow, by a few tenths of an eV or, in the widest, by over 2 eV, so levels may lie further from one edge or both than is given, and one just inside the true gap may be missed.", "The remaining notes are on the crystal's structure and ground state.", "The crystal's relaxation began in space group R3c with 20 atoms in the primitive cell, and ended within 0.03 Å of the higher symmetry of space group R-3c."]}, "run_times": {"this_property": ["Our DFT code, r²SCAN single point, 2 runs (20 atoms): 16 s (49 k-points) and 29 s (196 k-points) on 4 vCPUs (Intel Xeon).", "Our DFT code, HSE06 single point with band energies (20 atoms, 25 k-points, bands at 1 k-point): 49 s on 16 vCPUs (AMD EPYC).", "Our DFT code, r²SCAN single point with band energies (20 atoms, 100 k-points, bands at 4 k-points): 16 s on 4 vCPUs (AMD EPYC).", "Our DFT code, r²SCAN DFPT Γ-point phonons, permittivity and Born charges with their ground state (20 atoms, 49 k-points, further k-points of its own for the field's response): 3.3 min on 4 vCPUs (Intel Xeon 6975P-C).", "pydefect, finite-size charge corrections, 10 runs: 2 s each on 4 vCPUs (AMD EPYC), summing to 20 s.", "Its runs, timed or not, include those on the perfect crystal, and the semilocal search for the defect's structures."]}}